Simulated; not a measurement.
{"formula": "Sc4MnRu3", "space_group": "I4/mmm", "property": "Bader charges", "method": {"name": "r²SCAN, with Bader's analysis of the density", "program": "our DFT code", "known_error": "In our tests on over 100 crystals, our DFT code's and VASP's mean charges of an element differed by 0.01 e in the median, and by about 0.3 e at most, in perchlorates, where our DFT code's match a calculation with all the electrons."}, "notes": ["Sites are numbered by element in the order of the structure's list, and are given only where an element's atoms differ by 0.05 e or more.", "A Bader charge is not an oxidation state: in a salt it's usually smaller, and in an alloy it also counts how the atoms share the space.", "Our own script averages the atoms' charges, and gives any maximum of the density on a bond between two like atoms of a non-metal or metalloid to those atoms.", "Electrons between the atoms, as in an electride, count as an atom's unless the density has a maximum there.", "The remaining notes are on the crystal's structure and ground state.", "r²SCAN can give a metal moments that are too large, or that the real one lacks, and can choose the wrong order."], "structure": {"cell": {"a": 4.56, "c": 12.983}, "sites": [["Sc", "8g", 0, 0.5, 0.1307], ["Mn", "2a", 0, 0, 0], ["Ru", "2b", 0, 0, 0.5], ["Ru", "4e", 0, 0, 0.2464]], "relaxed_in": "r²SCAN", "starting_structure": "a calculated one from the Alexandria database"}, "values": {"mean_charges_e": {"Sc": 1.46, "Mn": -0.53, "Ru": -1.77}, "charges_of_unlike_sites_e": {"Ru1": -1.93, "Ru2": -1.69}, "mean_basin_volumes_Å3": {"Sc": 10.5, "Mn": 19.2, "Ru": 24.6}}, "ground_state": {"method": "r²SCAN", "program": "our DFT code", "energy_above_hull_meV_per_atom": 0, "magnetic_order": "antiferromagnetic"}, "run_times": {"this_property": ["Our DFT code, r²SCAN single point with Bader charges (16 atoms, 392 k-points, spin-polarised): 52 s on 16 vCPUs (AMD EPYC)."]}}